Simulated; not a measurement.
{"formula": "EuFe2P2", "space_group": "I4/mmm", "property": "Mössbauer parameters", "of": {"nucleus": "151Eu"}, "method": {"name": "r²SCAN", "program": "dft", "known_error": "In our tests its isomer shifts missed 26 measured ones by 1.3 mm/s on average, of a range of 14."}, "notes": ["The parameters are for atoms at rest. Velocities are for the γ ray of 21.54 keV. The coupling is eQVzz, for the ground level's tabulated quadrupole moment Q of +903 mb (Stone, IAEA, INDC(NDS)-0833, 2021).", "The isomer shift is against EuF₃, from the density at the nucleus by a straight line that is fitted to the measured shifts of 26 sites. It spreads the shifts of Eu(II) about half as widely again as they are measured. For Eu(III) it has held only in oxides and a fluoride. Beside Cl and Br, r²SCAN left that ion partly divalent, and its shift 4 mm/s too low. We haven't compared this nucleus's calculated couplings with measured ones.", "Spin–orbit coupling is left out, which can move the gradients at and beside Eu. In our tests it moved some heavy elements' by next to nothing, and Bi's in Bi₂Se₃ by over half.", "The gradients are those of the magnetic state, whose order, uneven filling of the orbitals or slight distortion can give a site a gradient or an asymmetry that the structure's symmetry forbids.", "In a metal, Eu that is really trivalent or of intermediate valence can come out too nearly divalent, with a shift that is several mm/s too low.", "The remaining notes are on the crystal's structure and ground state.", "r²SCAN can make the volume of a compound of divalent Eu 5% too small.", "r²SCAN puts europium's filled 4f states too high, which often closes a gap.", "In square sheets of Fe in tetrahedra, r²SCAN gives moments that are too large, and often a gap. Real crystals with such sheets are mostly metals, with smaller moments or, as in FeSe and LiFeAs, no magnetic order.", "r²SCAN can give a metal moments that are too large, or that the real one lacks, and can choose the wrong order."], "caution": "The crystal's structure or ground state is in some doubt; see the notes after the results.", "structure": {"cell": {"a": 3.811, "c": 11.41}, "sites": [["Eu", "2a", 0, 0, 0], ["Fe", "4d", 0, 0.5, 0.25], ["P", "4e", 0, 0, 0.3576]], "relaxed_in": "r²SCAN", "starting_structure": "a calculated one from the Materials Project"}, "values": {"sites": {"Eu": {"isomer_shift_mm_per_s": -10.1, "quadrupole_coupling_mm_per_s": -5.55, "Vzz_1e21_V_per_m2": -4.42, "asymmetry": 0.29, "Vzz_axis": "along c"}}}, "ground_state": {"method": "r²SCAN", "program": "dft", "energy_above_hull_meV_per_atom": 0, "magnetic_order": "antiferromagnetic"}, "notes_on_the_results": {"notes": ["No hyperfine field is given, since in our tests at Eu and Gd its contact part was 3 to 8 times the whole measured field.", "The remaining notes are on the crystal's structure and ground state.", "In its magnetic order, a distortion strains the crystal by up to 1.2%, which is averaged out in the structure that is given."]}, "run_times": {"this_property": ["r²SCAN single point with electric field gradients, 2 runs (10 atoms, spin-polarised): 55 s (1,080 k-points) and 1.9 min (2,496 k-points) on 16 vCPUs (AMD EPYC)."]}}